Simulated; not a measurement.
{"formula": "BaSr3O4", "space_group": "Cmmm", "property": "point defect", "of": {"defect": "Ba on Sr's site", "site": ["Sr", "4f", 0.25, 0.25, 0.5]}, "method": {"name": "HSE06 supercell at one k-point, with the atoms held where r²SCAN left them after a search in PBEsol, and corrected for its size", "program": "VASP 6.6.1, with our DFT code for the band gap and the permittivities, and pydefect 0.10.1 for the correction"}, "notes": ["An electron that might trap itself beside it wasn't sought. Only the nearest neighbours are listed, so longer bonds may be left out.", "The remaining notes are on the crystal's structure and ground state.", "The gap in r²SCAN is typically 20 to 30% too narrow, by our tests."], "caution": "Some of these results are doubtful; see the notes after them.", "values": {"host_band_gap_eV": 4.17, "stable_charges": [0], "further_charges_may_be_stable": true, "transition_levels": []}, "structure": {"cell": {"a": 7.45, "b": 10.521, "c": 3.715}, "sites": [["Ba", "2a", 0, 0, 0], ["Sr", "2b", 0.5, 0, 0], ["Sr", "4f", 0.25, 0.25, 0.5], ["O", "4h", 0.261, 0, 0.5], ["O", "4i", 0, 0.255, 0]], "relaxed_in": "r²SCAN", "starting_structure": "a calculated one from the Alexandria database"}, "ground_state": {"method": "r²SCAN", "program": "our DFT code", "energy_above_hull_meV_per_atom": 26, "magnetic_order": "none"}, "notes_on_the_results": {"notes": ["Charges from +2 to −2 were calculated, in a supercell of 48 atoms whose images lie 9.8 Å apart. There, at one mean-value k-point, away from Γ, VASP relaxed 15 defect structures with PBEsol, and then, with r²SCAN, the best at each charge that the defect held. A relaxation stops, often at its first step in the second functional, once it is predicted to gain under 4 meV more in the first or 8 meV in the second, and that gain is counted. One that runs out of steps may have up to 50 meV left. The size correction (after Kumagai and Oba) uses a static permittivity of 23 to 25 by axis. Of two sites it is on the one that is lowest at a charge of 0, by 0.28 eV in PBEsol. Its other charges were started only there, and on another site its levels may differ.", "VASP then ran HSE06 on two of the defect's structures and on the perfect cell, with the atoms held. Those are the states that were stable in r²SCAN or might become so, and the hybrid hasn't tested any other charge. The valence-band top is the perfect cell's highest level, moved by r²SCAN's step from its k-point to the true top, and the gap of 4.2 eV is HSE06's by our DFT code.", "The study in r²SCAN has these doubts. A hole traps itself beside it by 0.22 eV, and in the perfect crystal by 0.40 eV, so the defect hardly binds it, and the energy and levels at a charge of +1 aren't counted. The hybrid ran only on its structures, so a level beside a charge of +1 isn't settled here either.", "The defect is neutral at every Fermi level, with no level found in the gap. No positive state was found to be stable in the gap (though the crossing (+1/0) lies only 0.18 eV inside the valence band). No negative state was found to be stable in the gap.", "Counting from the valence-band top, the study from r²SCAN's energies, in the same gap, has (+1/0) at 0.22 eV. That study's energy at a charge of +1 isn't plain r²SCAN's, whose self-interaction tends to spread a carrier. The trapped hole's energy is taken from its orbital, as calculated in the same structure without that carrier. Not all of that study's levels are settled.", "At a charge of 0, it has 6 O at 2.73 Å, where Sr had 6 O at 2.63 Å.", "HSE06 often makes so wide a gap too narrow, by a few tenths of an eV or, in the widest, by over 2 eV, so levels may lie further from one edge or both than is given, and one just inside the true gap may be missed.", "The remaining notes are on the crystal's structure and ground state.", "Learned potentials relaxed some other structures of this formula and put them higher, and DFT didn't calculate them, so one may still be lower."], "on_the_method": {"known_error": "This sort of defect wasn't checked systematically, but donors' levels deeper than 0.1 eV were 0.3 eV from measured ones on average, and anion vacancies' 0.5 eV."}}, "run_times": {"this_property": ["Our DFT code, r²SCAN single point (8 atoms, 54 k-points): 6 s on 4 vCPUs (AMD EPYC).", "Our DFT code, HSE06 single point with band energies (8 atoms, 45 k-points, bands at 3 k-points): 23 s on 16 vCPUs (AMD EPYC).", "Our DFT code, r²SCAN single point with band energies (8 atoms, 128 k-points, bands at 4 k-points): 5 s on 4 vCPUs (AMD EPYC).", "Our DFT code, r²SCAN DFPT Γ-point phonons, permittivity and Born charges with their ground state (8 atoms, 54 k-points, further k-points of its own for the field's response): 15 s on 16 vCPUs (AMD EPYC).", "pydefect, finite-size charge corrections, 16 runs: 2 to 3 s each on 4 vCPUs (AMD EPYC), summing to 37 s.", "Its runs, timed or not, include those on the perfect crystal, and the semilocal search for the defect's structures."]}}